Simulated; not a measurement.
{"formula": "V4MoSb4", "space_group": "I4/m", "property": "plasma frequency and Fermi velocity", "method": {"name": "r²SCAN", "program": "The DFT code and BoltzTraP2 26.3.1", "known_error": "In our tests on 28 metals, its plasma frequencies missed the measured ones by 13% in the median and were mostly too high, most of all in the magnets Fe and FeSn, at 1.7 and 2.6 times the measured."}, "notes": ["BoltzTraP2 interpolated the bands from 588 irreducible k-points. The sums over the Fermi surface are at 300 K, without spin–orbit coupling. The plasma frequency is Drude's, unscreened. All electrons are taken to have one mean free path λ, which isn't calculated. Correlations that make electrons heavier are left out.", "These are the figures of the magnetic order that is given, and can change much with that order.", "The remaining notes are on the crystal's structure and ground state.", "r²SCAN can give a metal moments that are too large, or that the real one lacks, and can choose the wrong order."], "structure": {"cell": {"a": 10.113, "c": 3.444}, "sites": [["V", "8h", 0.3166, 0.3895, 0], ["Mo", "2a", 0, 0, 0], ["Sb", "8h", 0.067, 0.287, 0]], "relaxed_in": "r²SCAN", "starting_structure": "a calculated one, made by putting other elements into a structure from the Materials Project or the Crystallography Open Database and relaxing it with the learned potential PET-OMat"}, "values": {"plasma_frequency_eV": 1.85, "rms_fermi_velocity_1e5_m_per_s": 1.76, "resistivity_times_mean_free_path_1e-16_ohm_m2": 28.2, "lowest_plasma_frequency_eV": 1.42, "highest_plasma_frequency_eV": 2.51, "resistivity_times_mean_free_path_along_best_axis_1e-16_ohm_m2": 17.1, "resistivity_times_mean_free_path_along_worst_axis_1e-16_ohm_m2": 41.8}, "ground_state": {"method": "r²SCAN", "program": "dft", "energy_above_hull_meV_per_atom": 60, "magnetic_order": "antiferromagnetic"}, "notes_on_the_results": {"notes": ["The plasma frequency is 1.42 eV in the ab plane and 2.51 along c, with a root mean square of 1.85. On their own k-mesh, these sums have 0.83 states per eV and atom at the Fermi level.", "The resistivity times λ is 41.8 × 10⁻¹⁶ Ω m² in the ab plane and 17.1 along c, with a harmonic mean of 28.2."]}, "run_times": {"this_property": ["r²SCAN single point with band energies, 8 runs (18 atoms, 252 k-points, spin-polarised): from 24 s (bands at 40 k-points) to 2.4 min (bands at 320 k-points) on 16 vCPUs (AMD EPYC), summing to 11 min.", "BoltzTraP2, band interpolation and Boltzmann transport, 4 runs (18 atoms, 20 bands): from 5 s (40 irreducible k-points) to 8 s (588 irreducible k-points) on 4 vCPUs (AMD EPYC), summing to 24 s.", "Together these used 2.8 vCPU-hours."]}}